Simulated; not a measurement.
{"formula": "Ca6Ge5N2", "space_group": "Pmmn", "property": "band gap", "method": {"name": "HSE06, without phonons or spin–orbit coupling", "program": "dft", "known_error": "In our tests HSE06 closed several narrow gaps, of up to 0.3 eV, and an optical one of 0.75 eV. A zero can also be false where the real crystal has a lower symmetry."}, "notes": ["The calculation keeps the crystal's symmetry, so it could miss a gap that needs orbitals or charges to order, or atoms to pair."], "values": {"band_gap_eV": 0.0}, "structure": {"origin_choice": 2, "cell": {"a": 3.844, "b": 17.056, "c": 8.586}, "sites": [["Ca", "2a", 0.25, 0.25, 0.2345], ["Ca", "2b", 0.25, 0.75, 0.1678], ["Ca", "4e", 0.25, 0.0657, 0.885], ["Ca", "4e", 0.25, 0.6098, 0.4579], ["Ge", "2a", 0.25, 0.25, 0.5697], ["Ge", "4e", 0.25, 0.0538, 0.2673], ["Ge", "4e", 0.25, 0.6211, 0.8611], ["N", "4e", 0.25, 0.1639, 0.7075]], "relaxed_in": "r²SCAN", "starting_structure": "a guess, made by putting other elements into another crystal's structure, and relaxing or resizing it with learned potentials"}, "ground_state": {"method": "r²SCAN", "program": "dft", "energy_above_hull_meV_per_atom": 10, "band_gap_eV": 0.0, "magnetic_order": "none"}, "run_times": {"this_property": ["HSE06 single point with band energies (26 atoms, 32 k-points, bands at 8 k-points): 56 s on 32 vCPUs (Intel Xeon)."]}}